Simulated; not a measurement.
{"material": "amorphous SiO₂/largely crystalline HfO₂ with an oxide layer of 50% Mo and 50% Pm", "family": "dipole layers between amorphous silica and largely crystalline hafnia", "design": {"dopant": "Mo", "codopant": "Pm", "share": 50}, "added_cations_1e14_per_cm2": {"Mo": 3.63, "Pm": 3.63}, "method": "Learned potentials made this structure. NEP89 quenched the two films, and PET-MAD relaxed them, and then, with every mass set to 25 u, melted the middle of the stack at 5000 K, held it at 3200 K for 4.5 ps, cooled it to 1400 K in 9 ps and then to 100 K, and relaxed it. r²SCAN in our DFT code at 500 eV (PAW, Γ point, dipole correction) then relaxed it for up to 12 steps, towards 0.12 eV/Å. Atoms tagged 0 stayed where the potentials put them, and those tagged 2 moved as one body. The undoped stacks' and crystalline oxides' values were calculated beforehand in our DFT code, with the same PAW files. A threshold shift is the vacuum step of a blank, which is the same stack with a layer of HfO₂, less this stack's. The learned potential is poor for open 4f shells, so it melted La in place of Pm, and only the DFT relaxation tells the two apart. There Pm is trivalent, with its 4f electrons held in the core, so their levels are left out of the gap.", "check_against_measurements": "This method missed its check: for six elements, differences between mean shifts were 0.32 V off, where 0.25 was allowed and predicting no change gives 0.44. That supports a large change's direction, and not its size. The other quantities are unchecked. No measured shift was compared for Mo. No measured shift was compared for Pm.", "limits": "There is no silicon channel, gate metal or fixed charge, and the layer was put at the interface by hand. The potentials have no explicit long-range electrostatics. PET-MAD's energies favour large dipoles more than r²SCAN's do, so it probably exaggerates differences between layers. The slab's free faces can set its gap. The melt's height is fixed by an assumed volume for each oxide, which the added thickness mostly repeats.", "note": "This is one small glass. Its step scatters from glass to glass by 0.6 to 1.2 V, depending on the layer, so only the mean of many is a prediction. A state's shares are as our DFT code divides it among the atoms, and another division would give other shares.", "caution": "Some of these results are doubtful; see the notes after them.", "zero_of_the_shifts": "The blank only adds HfO₂ to HfO₂, which should shift nothing, yet its vacuum step lies 0.26 ± 0.05 V from that of the stack with no layer, for an unknown cause. So the zero of these shifts is unsure by about that much, and those from the blank were mostly more negative than the measured ones.", "threshold_shift_of_all_cells_V": {"mean": -0.366, "standard_error": 0.074, "cells": 124, "mean_from_the_stack_with_no_layer": -0.095}, "r2SCAN": {"vacuum_step_hafnia_less_silica_eV": 0.086, "slab_gap_eV": 2.067, "highest_filled_state_shares": {"O": 0.96, "Si": 0.0, "Hf": 0.04, "Mo": 0.0, "Pm": 0.0}, "lowest_empty_state_shares": {"O": 0.41, "Si": 0.02, "Hf": 0.01, "Mo": 0.56, "Pm": 0.0}, "threshold_shift_V": -1.093, "largest_force_left_eV_per_angstrom": 0.231, "dopants": {"Mo": {"effective_coordination_number": 3.91, "oxygen_bond_angstrom": 1.776, "share_of_its_oxygens_on_Si": 0.19, "share_of_its_oxygens_on_Hf": 0.44}, "Pm": {"effective_coordination_number": 5.54, "oxygen_bond_angstrom": 2.358, "share_of_its_oxygens_on_Si": 0.17, "share_of_its_oxygens_on_Hf": 0.65}}, "Si_O_Si_bridges": 44, "oxygens_on_one_Si": 8, "O_O_bonds": 0}, "structure_from_the_learned_potentials": {"cell_angstrom": [10.5, 10.5, 30.0], "elements": "O Si O Si O O O O O O Si O Si O O O O Si O Si O O O Si O O Si O O O O Si Si Si O O Si O Si O O O O O O O Si Si Si O Si O Si Si O Si O O O O Si O Si Si O O O O O O Si O O Hf O O Hf Hf Hf Hf O Hf O O Hf O Hf Hf Hf Hf O Hf O O O Hf O O Hf Hf O O O O O O O O O O O Hf Hf O O O O O Hf O Hf Hf O Hf Hf O O O Hf O O O O O O O Hf O O O O O O O O O O O O O O O O Mo O O O Mo Pm Pm O Mo O Pm O Pm O O O Mo", "tags": "01110011101001001010010001100110000011100011000111010000011110111111101121121222211212222111122112211222212212121121222121121112222112111112121111111111111111111111111111", "positions_angstrom": [[3.092, 1.121, 7.505], [0.742, 9.376, 10.34], [6.49, 2.936, 9.761], [7.059, 8.702, 11.112], [2.183, 6.984, 5.714], [3.866, 6.94, 7.754], [1.997, 2.118, 9.574], [10.13, 8.374, 9.654], [1.338, 10.07, 14.035], [9.058, 6.115, 8.423], [5.714, 10.42, 12.991], [5.565, 9.463, 7.347], [1.804, 0.98, 8.47], [0.166, 5.84, 10.333], [3.583, 2.873, 5.691], [0.832, 9.074, 6.352], [9.169, 3.605, 10.264], [8.568, 6.41, 6.913], [1.758, 10.067, 9.292], [7.041, 9.083, 7.908], [3.903, 4.361, 7.988], [1.666, 8.36, 11.216], [1.005, 6.893, 8.025], [4.42, 4.039, 6.474], [9.868, 6.897, 6.023], [7.245, 7.268, 11.782], [7.081, 2.619, 12.866], [9.535, 0.22, 5.344], [8.294, 2.97, 7.974], [3.056, 7.465, 15.408], [5.752, 9.563, 11.626], [8.001, 0.454, 5.877], [0.483, 0.132, 6.079], [3.167, 1.306, 5.9], [6.786, 10.088, 5.139], [8.024, 4.979, 6.29], [0.481, 5.42, 13.448], [1.082, 4.422, 14.521], [10.335, 4.402, 10.997], [7.524, 7.674, 7.155], [7.779, 2.079, 5.698], [0.487, 0.898, 7.526], [7.02, 8.785, 9.485], [1.279, 3.724, 11.264], [7.997, 10.326, 7.406], [5.934, 3.531, 6.68], [3.774, 6.914, 6.11], [8.076, 2.667, 9.504], [2.499, 2.719, 10.975], [1.691, 6.085, 12.567], [7.532, 3.424, 6.622], [2.48, 1.651, 12.244], [3.947, 5.738, 8.861], [5.308, 9.598, 5.75], [4.627, 8.132, 5.398], [0.841, 7.464, 6.502], [4.285, 0.281, 5.332], [8.457, 1.137, 9.845], [8.272, 9.654, 11.648], [0.016, 0.114, 11.159], [8.926, 0.56, 11.285], [4.343, 5.45, 5.646], [10.317, 6.836, 9.128], [5.515, 3.918, 10.621], [8.404, 1.753, 12.305], [2.869, 6.186, 10.038], [4.009, 3.303, 10.896], [5.258, 5.339, 9.841], [6.434, 3.939, 12.007], [1.712, 0.873, 5.267], [2.459, 6.957, 11.419], [9.407, 10.13, 16.624], [3.715, 3.237, 22.854], [5.747, 8.815, 18.878], [3.141, 3.321, 18.987], [8.915, 8.483, 24.809], [2.674, 7.616, 17.464], [10.212, 3.232, 24.437], [2.301, 8.485, 23.336], [4.964, 3.233, 24.438], [6.436, 10.233, 23.047], [8.598, 10.135, 20.65], [3.718, 6.259, 18.481], [8.964, 6.732, 22.851], [0.436, 0.282, 17.825], [8.915, 1.485, 24.809], [10.212, 6.732, 24.437], [10.213, 10.232, 24.438], [7.549, 1.483, 23.333], [3.759, 3.439, 20.83], [2.457, 8.57, 21.228], [6.377, 1.51, 19.132], [6.717, 9.976, 14.112], [8.964, 10.232, 22.851], [3.666, 8.486, 24.812], [1.059, 4.148, 16.49], [0.004, 4.443, 18.397], [3.666, 4.989, 24.813], [2.3, 4.986, 23.337], [3.343, 6.783, 20.569], [5.044, 7.938, 20.719], [0.856, 4.983, 24.859], [3.666, 1.486, 24.811], [8.916, 4.984, 24.81], [1.187, 6.735, 23.048], [10.045, 6.569, 14.048], [8.966, 3.233, 22.85], [6.109, 8.482, 24.857], [7.425, 10.144, 18.983], [6.437, 3.232, 23.048], [10.208, 0.109, 19.655], [4.963, 10.232, 24.438], [3.142, 2.051, 17.484], [2.444, 5.013, 21.214], [6.108, 1.482, 24.86], [4.133, 10.087, 13.472], [1.186, 3.233, 23.05], [1.187, 10.235, 23.049], [7.55, 4.983, 23.333], [7.824, 1.448, 20.976], [2.299, 1.484, 23.337], [6.595, 6.602, 20.759], [7.685, 8.396, 21.163], [7.549, 8.483, 23.334], [3.216, 10.273, 20.422], [5.585, 2.948, 20.153], [5.112, 0.115, 19.933], [3.715, 10.234, 22.853], [4.963, 6.732, 24.437], [6.436, 6.732, 23.046], [3.715, 6.736, 22.853], [7.57, 4.9, 21.213], [3.811, 7.333, 12.273], [0.858, 8.483, 24.861], [9.827, 5.921, 20.384], [2.758, 1.585, 21.218], [7.443, 9.723, 15.928], [5.882, 9.189, 16.945], [1.544, 7.169, 19.286], [0.858, 1.482, 24.861], [8.156, 7.981, 15.294], [6.108, 4.982, 24.859], [4.918, 5.345, 20.603], [5.152, 1.98, 17.608], [3.016, 1.391, 15.257], [4.065, 5.07, 14.064], [5.673, 7.194, 14.419], [1.385, 9.159, 17.157], [7.506, 3.381, 14.201], [3.693, 8.848, 18.699], [1.128, 6.212, 16.902], [9.446, 3.639, 16.047], [2.364, 0.598, 18.726], [0.031, 6.259, 18.833], [6.716, 4.535, 16.291], [2.993, 3.863, 16.563], [7.418, 1.403, 15.977], [7.806, 3.109, 16.287], [5.201, 4.656, 18.126], [10.374, 8.136, 15.668], [6.578, 6.908, 18.819], [4.05, 6.755, 14.044], [1.0, 2.08, 17.055], [7.71, 6.138, 13.696], [7.79, 2.884, 18.212], [9.143, 3.558, 20.443], [9.822, 4.702, 12.501], [5.837, 1.541, 12.807], [9.446, 7.319, 17.997], [2.668, 0.604, 13.764]]}, "structure_after_r2SCAN": {"cell_angstrom": [10.5, 10.5, 30.0], "elements": "O Si O Si O O O O O O Si O Si O O O O Si O Si O O O Si O O Si O O O O Si Si Si O O Si O Si O O O O O O O Si Si Si O Si O Si Si O Si O O O O Si O Si Si O O O O O O Si O O Hf O O Hf Hf Hf Hf O Hf O O Hf O Hf Hf Hf Hf O Hf O O O Hf O O Hf Hf O O O O O O O O O O O Hf Hf O O O O O Hf O Hf Hf O Hf Hf O O O Hf O O O O O O O Hf O O O O O O O O O O O O O O O O Mo O O O Mo Pm Pm O Mo O Pm O Pm O O O Mo", "tags": "01110011101001001010010001100110000011100011000111010000011110111111101121121222211212222111122112211222212212121121222121121112222112111112121111111111111111111111111111", "positions_angstrom": [[3.092, 1.121, 7.505], [0.751, 9.39, 10.354], [6.474, 2.95, 9.74], [7.068, 8.752, 11.1], [2.183, 6.984, 5.714], [3.866, 6.94, 7.754], [1.953, 2.156, 9.544], [10.136, 8.412, 9.631], [1.321, 10.278, 14.02], [9.058, 6.115, 8.423], [5.653, 10.445, 12.908], [5.565, 9.463, 7.347], [1.804, 0.98, 8.47], [0.159, 5.91, 10.35], [3.583, 2.873, 5.691], [0.832, 9.074, 6.352], [9.109, 3.713, 10.29], [8.568, 6.41, 6.913], [1.773, 10.081, 9.304], [7.041, 9.083, 7.908], [3.903, 4.361, 7.988], [1.683, 8.36, 11.207], [1.005, 6.893, 8.025], [4.42, 4.039, 6.474], [9.868, 6.897, 6.023], [7.255, 7.323, 11.769], [7.056, 2.668, 12.87], [9.535, 0.22, 5.344], [8.294, 2.97, 7.974], [3.077, 7.049, 15.416], [5.747, 9.634, 11.516], [8.001, 0.454, 5.877], [0.483, 0.132, 6.079], [3.167, 1.306, 5.9], [6.786, 10.088, 5.139], [8.024, 4.979, 6.29], [0.427, 5.506, 13.551], [0.953, 4.368, 14.519], [10.291, 4.491, 11.031], [7.524, 7.674, 7.155], [7.779, 2.079, 5.698], [0.487, 0.898, 7.526], [7.059, 8.789, 9.47], [1.224, 3.78, 11.246], [7.997, 10.326, 7.406], [5.934, 3.531, 6.68], [3.774, 6.914, 6.11], [8.073, 2.719, 9.52], [2.457, 2.789, 10.938], [1.632, 6.141, 12.628], [7.532, 3.424, 6.622], [2.476, 1.753, 12.204], [3.947, 5.738, 8.861], [5.308, 9.598, 5.75], [4.627, 8.132, 5.398], [0.841, 7.464, 6.502], [4.285, 0.281, 5.332], [8.505, 1.204, 9.857], [8.272, 9.705, 11.638], [0.024, 0.127, 11.171], [8.939, 0.609, 11.303], [4.343, 5.45, 5.646], [10.308, 6.868, 9.124], [5.5, 3.942, 10.596], [8.393, 1.804, 12.312], [2.857, 6.161, 10.044], [3.971, 3.368, 10.812], [5.279, 5.371, 9.808], [6.405, 3.968, 11.98], [1.712, 0.873, 5.267], [2.443, 6.942, 11.437], [9.231, 9.857, 16.668], [3.67, 3.177, 22.793], [5.612, 8.736, 18.783], [3.129, 3.212, 18.925], [8.871, 8.424, 24.748], [2.548, 7.386, 17.403], [10.168, 3.172, 24.376], [2.256, 8.425, 23.275], [4.92, 3.173, 24.377], [6.391, 10.173, 22.986], [8.55, 10.043, 20.585], [3.632, 6.095, 18.437], [8.92, 6.672, 22.79], [0.384, 0.1, 17.678], [8.87, 1.426, 24.748], [10.167, 6.672, 24.376], [10.169, 10.172, 24.377], [7.504, 1.423, 23.272], [3.683, 3.36, 20.788], [2.391, 8.51, 21.163], [6.288, 1.419, 19.096], [6.637, 9.917, 14.012], [8.92, 10.172, 22.79], [3.622, 8.426, 24.751], [0.925, 3.963, 16.48], [0.033, 4.083, 18.538], [3.621, 4.929, 24.752], [2.255, 4.926, 23.276], [3.327, 6.735, 20.512], [5.016, 7.908, 20.671], [0.812, 4.923, 24.798], [3.621, 1.426, 24.75], [8.871, 4.924, 24.748], [1.142, 6.675, 22.987], [10.042, 6.635, 14.259], [8.921, 3.173, 22.789], [6.064, 8.422, 24.796], [7.307, 10.046, 18.981], [6.393, 3.172, 22.987], [10.117, 0.001, 19.506], [4.919, 10.172, 24.377], [3.109, 1.966, 17.408], [2.43, 4.948, 21.141], [6.063, 1.422, 24.798], [4.077, 10.1, 13.335], [1.142, 3.173, 22.988], [1.142, 10.175, 22.988], [7.506, 4.923, 23.272], [7.76, 1.364, 20.919], [2.254, 1.424, 23.276], [6.56, 6.559, 20.693], [7.679, 8.311, 21.106], [7.504, 8.423, 23.273], [3.083, 10.207, 20.336], [5.521, 2.888, 20.094], [4.953, 0.055, 19.796], [3.67, 10.174, 22.792], [4.918, 6.672, 24.376], [6.391, 6.672, 22.985], [3.671, 6.676, 22.792], [7.569, 4.869, 21.094], [3.821, 7.204, 12.285], [0.813, 8.423, 24.8], [10.166, 5.404, 20.721], [2.648, 1.517, 21.135], [7.327, 9.676, 15.837], [5.76, 9.228, 16.867], [1.486, 7.023, 19.326], [0.813, 1.422, 24.8], [7.864, 7.826, 15.303], [6.063, 4.922, 24.798], [4.899, 5.282, 20.563], [5.118, 1.952, 17.555], [3.158, 1.437, 15.216], [3.762, 4.696, 13.809], [5.63, 6.563, 14.357], [1.182, 8.865, 17.049], [7.477, 3.46, 14.188], [3.564, 8.656, 18.637], [0.962, 5.991, 17.041], [9.255, 3.829, 16.139], [2.272, 0.46, 18.574], [0.116, 5.849, 19.113], [6.442, 4.344, 16.351], [2.85, 3.762, 16.532], [7.448, 1.365, 15.902], [7.678, 3.084, 16.321], [5.147, 4.544, 18.247], [9.847, 7.625, 16.317], [6.442, 6.838, 18.734], [3.958, 6.361, 13.975], [0.895, 1.89, 16.862], [7.764, 6.195, 13.609], [7.742, 2.802, 18.229], [8.989, 3.352, 20.432], [9.768, 4.875, 12.519], [5.828, 1.57, 12.793], [9.277, 6.783, 18.456], [2.692, 0.706, 13.722]]}, "notes_on_the_results": {"known_limit": "Where our DFT code holds a lanthanide's 4f shell in the core, it uses pslibrary's PAW files with an added f projector. That projector was set by agreement with VASP, so a repeat in VASP isn't wholly independent. "}, "run_times": ["melt and quench of 2 cells with the learned potential PET-MAD, 64 runs (170 atoms): 2,472 to 7,018 s each on 4 vCPUs (AMD EPYC, Intel Xeon).", "r²SCAN relaxation in our DFT code, 126 runs (170 atoms): 130 to 1,284 s each on 16 vCPUs (AMD EPYC, Intel Xeon).", "HSE06 single point in our DFT code, 4 runs (170 atoms): 498 to 1,972 s each on 16 vCPUs (AMD EPYC, Intel Xeon)."]}